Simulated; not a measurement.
{"material": "amorphous Al₀.₆Mg₀.₄O₀.₉₅N₀.₂₄ on 4H-SiC", "family": "amorphous insulators on GaN and silicon carbide", "design": {"channel": "4H-SiC", "host": "Al", "guest": "Mg", "share": 0.4, "nitrogen": 0.2}, "what": "one periodic stack of amorphous Al₀.₆Mg₀.₄O₀.₉₅N₀.₂₄ and 4H-SiC(0001), with two interfaces", "formula": "Al33Mg22C120H24N15O61Si120", "method": "Quenched from the melt with the learned potential PET-MAD, and partly relaxed in r²SCAN with the channel's inner planes held. The barriers use this stack's line-up, HSE06 edges for the channel, and dielectric-dependent PBE0 edges for the vibrating glass. The channel is two mirrored halves, whose backs are capped with hydrogen and face each other across a gap.", "check_against_measurements": {"summary": "Barriers for holes were compared with 18 photoemission values from three groups, mostly of simple oxides on GaN. A change of insulator within one group's values was 0.63 eV off, against 1.03 eV for predicting no change, but among the metal oxides alone it was hardly better than predicting no change. Barriers for electrons failed the same check (1.6 eV off, no better than no change), and oxynitrides, the interface's own dipole and the other properties are unchecked.", "properties": {"barrier for holes": {"bar": "missed, with an error in a change of 0.63 eV, where 0.5 was allowed and predicting no change gives 1.03", "least_change_taken_as_resolved": "0.65 eV"}}, "failed": {"barrier for electrons": "an error in a change of 1.63 eV, against a bar of 0.50 and 1.60 for predicting no change"}}, "known_limit": "Against 12 measured cases on GaN and SiC, ten of this method's conduction edges were within about 0.8 eV, as often high as low. MgO's was about 3 eV too low, and that of an oxide of Al and Ti 1.5 eV too high. So a change in the barrier for electrons between insulators was no better than predicting none.", "caveats": ["By our own rule, a cell is partly crystallised if its cations' strongest Bragg peak is over half a perfect crystal's. Glassy ones have 0.15 to 0.4 of it, and some lie between.", "The hybrid's gaps of these glasses can miss those of real films by about 2 eV either way. Silica's is 9.9 eV against a measured 8.9 (Afanas'ev and Stesmans, 2000), and MgO's barriers on GaN are 2.3 eV for holes and 0.1 for electrons, against a measured 1.2 and 2.8 (Supardan and colleagues, 2019)."], "against_photoemission": "This very pair wasn't compared. In the check's Al₂O₃ on 4H-SiC, the insulator's conduction edge over the channel's valence edge is 0.82 eV below one group's measured value, and the barrier for holes is 0.71 eV above one group's measured value. Nitrogen moves the valence edge, and this design may miss by another amount.", "quench_ps": 13.8, "partly_crystallised": false, "strongest_bragg_peak_of_the_cations": 0.211, "barriers_ev": {"electrons": -0.316, "holes": 2.463}, "r2scan_gap_at_one_k_point_ev": 2.414, "largest_force_left_ev_angstrom": 0.114, "structure_from_learned_potential": {"lattice_angstrom": [[9.228, 5.328, 0.0], [-9.228, 5.328, 0.0], [0.0, 0.0, 44.849]], "sites_fractional": [["Si", 0.0053, 0.5002, 0.6133], ["Si", 0.17, 0.8375, 0.6104], ["Si", 0.9949, 0.0003, 0.611], ["Si", 0.1672, 0.3381, 0.6094], ["Si", 0.3369, 0.6706, 0.6092], ["Si", 0.3326, 0.1727, 0.612], ["Si", 0.5067, 0.5071, 0.611], ["Si", 0.6674, 0.8351, 0.6104], ["Si", 0.5017, 0.0054, 0.6115], ["Si", 0.6698, 0.3421, 0.6129], ["Si", 0.8382, 0.6701, 0.6115], ["Si", 0.831, 0.1686, 0.6127], ["C", 0.1687, 0.6689, 0.5972], ["C", 0.3359, 0.0058, 0.5973], ["C", 0.1654, 0.1694, 0.5971], ["C", 0.3372, 0.5032, 0.5966], ["C", 0.502, 0.8385, 0.597], ["C", 0.5021, 0.3382, 0.5982], ["C", 0.6705, 0.6708, 0.5965], ["C", 0.83, 0.0025, 0.597], ["C", 0.6668, 0.1725, 0.5982], ["C", 0.8378, 0.5024, 0.5978], ["C", 0.0025, 0.8365, 0.5969], ["C", 0.9987, 0.3332, 0.5972], ["Si", 0.1663, 0.6667, 0.555], ["Si", 0.3338, 0.0012, 0.555], ["Si", 0.1662, 0.1668, 0.555], ["Si", 0.3342, 0.5002, 0.5545], ["Si", 0.5004, 0.8346, 0.5547], ["Si", 0.5006, 0.3342, 0.5554], ["Si", 0.6675, 0.6673, 0.5547], ["Si", 0.8327, 0.0006, 0.555], ["Si", 0.6668, 0.1681, 0.5555], ["Si", 0.8343, 0.5001, 0.5556], ["Si", 0.0003, 0.8336, 0.555], ["Si", 0.9989, 0.3328, 0.5551], ["C", 0.1667, 0.5, 0.541], ["C", 0.3333, 0.8333, 0.541], ["C", 0.1667, 1.0, 0.541], ["C", 0.3333, 0.3333, 0.541], ["C", 0.5, 0.6667, 0.541], ["C", 0.5, 0.1667, 0.541], ["C", 0.6667, 0.5, 0.541], ["C", 0.8333, 0.8333, 0.541], ["C", 0.6667, 1.0, 0.541], ["C", 0.8333, 0.3333, 0.541], ["C", 0.0, 0.6667, 0.541], ["C", 0.0, 0.1667, 0.541], ["Si", 0.1667, 0.5, 0.4987], ["Si", 0.3333, 0.8333, 0.4987], ["Si", 0.1667, 1.0, 0.4987], ["Si", 0.3333, 0.3333, 0.4987], ["Si", 0.5, 0.6667, 0.4987], ["Si", 0.5, 0.1667, 0.4987], ["Si", 0.6667, 0.5, 0.4987], ["Si", 0.8333, 0.8333, 0.4987], ["Si", 0.6667, 1.0, 0.4987], ["Si", 0.8333, 0.3333, 0.4987], ["Si", 0.0, 0.6667, 0.4987], ["Si", 0.0, 0.1667, 0.4987], ["C", 0.1667, 0.6667, 0.4847], ["C", 0.3333, 0.0, 0.4847], ["C", 0.1667, 0.1667, 0.4847], ["C", 0.3333, 0.5, 0.4847], ["C", 0.5, 0.8333, 0.4847], ["C", 0.5, 0.3333, 0.4847], ["C", 0.6667, 0.6667, 0.4847], ["C", 0.8333, 0.0, 0.4847], ["C", 0.6667, 0.1667, 0.4847], ["C", 0.8333, 0.5, 0.4847], ["C", 0.0, 0.8333, 0.4847], ["C", 0.0, 0.3333, 0.4847], ["Si", 0.1667, 0.6667, 0.4426], ["Si", 0.3333, 0.0, 0.4426], ["Si", 0.1667, 0.1667, 0.4426], ["Si", 0.3333, 0.5, 0.4426], ["Si", 0.5, 0.8333, 0.4426], ["Si", 0.5, 0.3333, 0.4426], ["Si", 0.6667, 0.6667, 0.4426], ["Si", 0.8333, 0.0, 0.4426], ["Si", 0.6667, 0.1667, 0.4426], ["Si", 0.8333, 0.5, 0.4426], ["Si", 0.0, 0.8333, 0.4426], ["Si", 0.0, 0.3333, 0.4426], ["C", 1.0, 0.5, 0.4287], ["C", 0.1667, 0.8333, 0.4287], ["C", 0.0, 0.0, 0.4287], ["C", 0.1667, 0.3333, 0.4287], ["C", 0.3333, 0.6667, 0.4287], ["C", 0.3333, 0.1667, 0.4287], ["C", 0.5, 0.5, 0.4287], ["C", 0.6667, 0.8333, 0.4287], ["C", 0.5, 1.0, 0.4287], ["C", 0.6667, 0.3333, 0.4287], ["C", 0.8333, 0.6667, 0.4287], ["C", 0.8333, 0.1667, 0.4287], ["Si", 1.0, 0.5, 0.3865], ["Si", 0.1667, 0.8333, 0.3865], ["Si", 0.0, 0.0, 0.3865], ["Si", 0.1667, 0.3333, 0.3865], ["Si", 0.3333, 0.6667, 0.3865], ["Si", 0.3333, 0.1667, 0.3865], ["Si", 0.5, 0.5, 0.3865], ["Si", 0.6667, 0.8333, 0.3865], ["Si", 0.5, 1.0, 0.3865], ["Si", 0.6667, 0.3333, 0.3865], ["Si", 0.8333, 0.6667, 0.3865], ["Si", 0.8333, 0.1667, 0.3865], ["C", 0.1667, 0.6667, 0.3724], ["C", 0.3333, 0.0, 0.3724], ["C", 0.1667, 0.1667, 0.3724], ["C", 0.3333, 0.5, 0.3724], ["C", 0.5, 0.8333, 0.3724], ["C", 0.5, 0.3333, 0.3724], ["C", 0.6667, 0.6667, 0.3724], ["C", 0.8333, 0.0, 0.3724], ["C", 0.6667, 0.1667, 0.3724], ["C", 0.8333, 0.5, 0.3724], ["C", 0.0, 0.8333, 0.3724], ["C", 0.0, 0.3333, 0.3724], ["H", 0.1667, 0.6667, 0.3485], ["H", 0.3333, 0.0, 0.3485], ["H", 0.1667, 0.1667, 0.3485], ["H", 0.3333, 0.5, 0.3485], ["H", 0.5, 0.8333, 0.3485], ["H", 0.5, 0.3333, 0.3485], ["H", 0.6667, 0.6667, 0.3485], ["H", 0.8333, 0.0, 0.3485], ["H", 0.6667, 0.1667, 0.3485], ["H", 0.8333, 0.5, 0.3485], ["H", 0.0, 0.8333, 0.3485], ["H", 0.0, 0.3333, 0.3485], ["Si", 0.0008, 0.4982, 0.9998], ["Si", 0.1621, 0.8326, 0.0019], ["Si", 0.9994, 0.0046, 0.9993], ["Si", 0.1698, 0.3337, 0.9998], ["Si", 0.3321, 0.6658, 0.9996], ["Si", 0.3294, 0.1635, 0.0006], ["Si", 0.5072, 0.5033, 0.9999], ["Si", 0.6656, 0.8381, 0.9998], ["Si", 0.4921, 0.9987, 0.9999], ["Si", 0.6597, 0.3291, 0.9983], ["Si", 0.832, 0.6724, 0.9985], ["Si", 0.8305, 0.165, 0.0013], ["C", 0.165, 0.6659, 0.0142], ["C", 0.3294, 0.9991, 0.0149], ["C", 0.1664, 0.1678, 0.0141], ["C", 0.3353, 0.5006, 0.0133], ["C", 0.4959, 0.8344, 0.0138], ["C", 0.4979, 0.3311, 0.0136], ["C", 0.668, 0.6706, 0.0146], ["C", 0.8338, 0.0022, 0.0146], ["C", 0.6627, 0.1656, 0.0133], ["C", 0.8302, 0.4993, 0.0112], ["C", 0.9975, 0.8359, 0.0138], ["C", 0.0005, 0.3319, 0.0138], ["Si", 0.1666, 0.6665, 0.0562], ["Si", 0.3328, 0.9998, 0.0566], ["Si", 0.1665, 0.1669, 0.0562], ["Si", 0.3339, 0.5003, 0.0558], ["Si", 0.4991, 0.8333, 0.0559], ["Si", 0.5, 0.3331, 0.056], ["Si", 0.6671, 0.6675, 0.0561], ["Si", 0.8337, 0.0002, 0.0563], ["Si", 0.6657, 0.1665, 0.056], ["Si", 0.8322, 0.4998, 0.0551], ["Si", 0.9989, 0.8338, 0.0561], ["Si", 0.0005, 0.333, 0.0561], ["C", 0.1667, 0.5, 0.0701], ["C", 0.3333, 0.8333, 0.0701], ["C", 0.1667, 1.0, 0.0701], ["C", 0.3333, 0.3333, 0.0701], ["C", 0.5, 0.6667, 0.0701], ["C", 0.5, 0.1667, 0.0701], ["C", 0.6667, 0.5, 0.0701], ["C", 0.8333, 0.8333, 0.0701], ["C", 0.6667, 1.0, 0.0701], ["C", 0.8333, 0.3333, 0.0701], ["C", 0.0, 0.6667, 0.0701], ["C", 0.0, 0.1667, 0.0701], ["Si", 0.1667, 0.5, 0.1123], ["Si", 0.3333, 0.8333, 0.1123], ["Si", 0.1667, 1.0, 0.1123], ["Si", 0.3333, 0.3333, 0.1123], ["Si", 0.5, 0.6667, 0.1123], ["Si", 0.5, 0.1667, 0.1123], ["Si", 0.6667, 0.5, 0.1123], ["Si", 0.8333, 0.8333, 0.1123], ["Si", 0.6667, 1.0, 0.1123], ["Si", 0.8333, 0.3333, 0.1123], ["Si", 0.0, 0.6667, 0.1123], ["Si", 0.0, 0.1667, 0.1123], ["C", 0.1667, 0.6667, 0.1263], ["C", 0.3333, 0.0, 0.1263], ["C", 0.1667, 0.1667, 0.1263], ["C", 0.3333, 0.5, 0.1263], ["C", 0.5, 0.8333, 0.1263], ["C", 0.5, 0.3333, 0.1263], ["C", 0.6667, 0.6667, 0.1263], ["C", 0.8333, 0.0, 0.1263], ["C", 0.6667, 0.1667, 0.1263], ["C", 0.8333, 0.5, 0.1263], ["C", 0.0, 0.8333, 0.1263], ["C", 0.0, 0.3333, 0.1263], ["Si", 0.1667, 0.6667, 0.1684], ["Si", 0.3333, 0.0, 0.1684], ["Si", 0.1667, 0.1667, 0.1684], ["Si", 0.3333, 0.5, 0.1684], ["Si", 0.5, 0.8333, 0.1684], ["Si", 0.5, 0.3333, 0.1684], ["Si", 0.6667, 0.6667, 0.1684], ["Si", 0.8333, 0.0, 0.1684], ["Si", 0.6667, 0.1667, 0.1684], ["Si", 0.8333, 0.5, 0.1684], ["Si", 0.0, 0.8333, 0.1684], ["Si", 0.0, 0.3333, 0.1684], ["C", 1.0, 0.5, 0.1823], ["C", 0.1667, 0.8333, 0.1823], ["C", 0.0, 0.0, 0.1823], ["C", 0.1667, 0.3333, 0.1823], ["C", 0.3333, 0.6667, 0.1823], ["C", 0.3333, 0.1667, 0.1823], ["C", 0.5, 0.5, 0.1823], ["C", 0.6667, 0.8333, 0.1823], ["C", 0.5, 1.0, 0.1823], ["C", 0.6667, 0.3333, 0.1823], ["C", 0.8333, 0.6667, 0.1823], ["C", 0.8333, 0.1667, 0.1823], ["Si", 1.0, 0.5, 0.2246], ["Si", 0.1667, 0.8333, 0.2246], ["Si", 0.0, 0.0, 0.2246], ["Si", 0.1667, 0.3333, 0.2246], ["Si", 0.3333, 0.6667, 0.2246], ["Si", 0.3333, 0.1667, 0.2246], ["Si", 0.5, 0.5, 0.2246], ["Si", 0.6667, 0.8333, 0.2246], ["Si", 0.5, 1.0, 0.2246], ["Si", 0.6667, 0.3333, 0.2246], ["Si", 0.8333, 0.6667, 0.2246], ["Si", 0.8333, 0.1667, 0.2246], ["C", 0.1667, 0.6667, 0.2386], ["C", 0.3333, 0.0, 0.2386], ["C", 0.1667, 0.1667, 0.2386], ["C", 0.3333, 0.5, 0.2386], ["C", 0.5, 0.8333, 0.2386], ["C", 0.5, 0.3333, 0.2386], ["C", 0.6667, 0.6667, 0.2386], ["C", 0.8333, 0.0, 0.2386], ["C", 0.6667, 0.1667, 0.2386], ["C", 0.8333, 0.5, 0.2386], ["C", 0.0, 0.8333, 0.2386], ["C", 0.0, 0.3333, 0.2386], ["H", 0.1667, 0.6667, 0.2625], ["H", 0.3333, 0.0, 0.2625], ["H", 0.1667, 0.1667, 0.2625], ["H", 0.3333, 0.5, 0.2625], ["H", 0.5, 0.8333, 0.2625], ["H", 0.5, 0.3333, 0.2625], ["H", 0.6667, 0.6667, 0.2625], ["H", 0.8333, 0.0, 0.2625], ["H", 0.6667, 0.1667, 0.2625], ["H", 0.8333, 0.5, 0.2625], ["H", 0.0, 0.8333, 0.2625], ["H", 0.0, 0.3333, 0.2625], ["O", 0.4158, 0.3626, 0.7626], ["O", 0.4388, 0.86, 0.7844], ["O", 0.2369, 0.217, 0.8061], ["Mg", 0.23, 0.7691, 0.7792], ["O", 0.5456, 0.582, 0.8607], ["Al", 0.8385, 0.4712, 0.9008], ["O", 0.5337, 0.3647, 0.8303], ["Mg", 0.6289, 0.0411, 0.8741], ["Mg", 0.9111, 0.5136, 0.7969], ["Mg", 0.7069, 0.5147, 0.8508], ["Al", 0.1713, 0.9451, 0.7205], ["O", 0.6134, 0.848, 0.8643], ["N", 0.539, 0.6652, 0.7475], ["O", 0.1121, 0.8464, 0.862], ["O", 0.7898, 0.8008, 0.9116], ["O", 0.0083, 0.6359, 0.9097], ["O", 0.0239, 0.1837, 0.9156], ["Mg", 0.4548, 0.3571, 0.8789], ["N", 0.1069, 0.7968, 0.749], ["Al", 0.8003, 0.1534, 0.7341], ["Mg", 0.872, 0.7091, 0.7255], ["Mg", 0.4032, 0.4102, 0.8071], ["Al", 0.0135, 0.2041, 0.8773], ["Al", 0.8953, 0.188, 0.7875], ["O", 0.0863, 0.3856, 0.8621], ["O", 0.1726, 0.3425, 0.6469], ["N", 0.655, 0.4542, 0.9019], ["Mg", 0.8324, 0.001, 0.9375], ["Al", 0.4484, 0.6975, 0.7799], ["Al", 0.5451, 0.4952, 0.7383], ["O", 0.8104, 0.1668, 0.6492], ["Mg", 0.8316, 0.3402, 0.6708], ["O", 0.7454, 0.2599, 0.714], ["O", 0.162, 0.2013, 0.6984], ["N", 0.8111, 0.0114, 0.713], ["Mg", 0.4935, 0.8428, 0.9374], ["O", 0.0084, 0.0262, 0.9627], ["O", 0.1765, 0.3307, 0.9621], ["O", 0.3578, 0.5237, 0.6916], ["O", 0.4746, 0.0052, 0.9628], ["O", 0.0188, 0.8529, 0.6963], ["Al", 0.6786, 0.522, 0.67], ["O", 0.6002, 0.7558, 0.8091], ["O", 0.8415, 0.4384, 0.8606], ["O", 0.3138, 0.8383, 0.9183], ["N", 0.6671, 0.8484, 0.9628], ["O", 0.8363, 0.1459, 0.8609], ["Al", 0.5004, 0.6694, 0.6676], ["Al", 0.5408, 0.0434, 0.7918], ["O", 0.6537, 0.8259, 0.6477], ["O", 0.1592, 0.8326, 0.965], ["N", 0.17, 0.0059, 0.9171], ["O", 0.3173, 0.1461, 0.9636], ["O", 0.5298, 0.5297, 0.6484], ["Al", 0.4612, 0.1761, 0.8301], ["O", 0.1868, 0.8444, 0.6474], ["O", 0.4183, 0.1169, 0.7904], ["O", 0.3349, 0.0395, 0.7012], ["Al", 0.1973, 0.5152, 0.6678], ["O", 0.7156, 0.5255, 0.7533], ["Mg", 0.7255, 0.6878, 0.7858], ["Mg", 0.1553, 0.6691, 0.9432], ["Al", 0.6952, 0.1865, 0.9398], ["O", 0.8522, 0.828, 0.7572], ["Al", 0.6688, 0.6945, 0.9458], ["N", 0.3167, 0.1652, 0.6503], ["O", 0.8779, 0.5497, 0.7024], ["O", 0.3547, 0.3237, 0.9186], ["Mg", 0.9768, 0.8042, 0.9279], ["Al", 0.9057, 0.3282, 0.8466], ["O", 0.8395, 0.6446, 0.8181], ["N", 0.9642, 0.3555, 0.8083], ["Mg", 0.741, 0.9438, 0.8308], ["Al", 0.03, 0.1253, 0.727], ["Mg", 0.0225, 0.6749, 0.6687], ["Al", 0.1843, 0.0211, 0.8775], ["Al", 0.6789, 0.8195, 0.7223], ["O", 0.8379, 0.3228, 0.9178], ["N", 0.8401, 0.6727, 0.6494], ["O", 0.7272, 0.7182, 0.6965], ["O", 0.2681, 0.6185, 0.7557], ["O", 0.5709, 0.0884, 0.8315], ["N", 0.9829, 0.0057, 0.6485], ["Mg", 0.3754, 0.253, 0.6932], ["Al", 0.7829, 0.4251, 0.7316], ["O", 0.3398, 0.5561, 0.8113], ["O", 0.6357, 0.3027, 0.9601], ["O", 0.0775, 0.0955, 0.8598], ["O", 0.7096, 0.1142, 0.7727], ["O", 0.0187, 0.4942, 0.9639], ["Mg", 0.0922, 0.4343, 0.7682], ["Al", 0.4733, 0.6856, 0.8425], ["O", 0.5087, 0.6703, 0.9182], ["O", 0.3585, 0.1408, 0.8627], ["O", 0.832, 0.6922, 0.9619], ["O", 0.642, 0.0349, 0.9165], ["Al", 0.0324, 0.8977, 0.7683], ["N", 0.149, 0.0676, 0.7484], ["Al", 0.0323, 0.7605, 0.8284], ["O", 0.6765, 0.3655, 0.6502], ["Al", 0.8814, 0.8403, 0.6701], ["O", 0.4938, 0.0052, 0.649], ["O", 0.3249, 0.658, 0.9626], ["O", 0.2024, 0.6324, 0.6987], ["Al", 0.142, 0.1675, 0.6604], ["O", 0.8243, 0.1681, 0.964], ["O", 0.3118, 0.6692, 0.859], ["Al", 0.177, 0.1645, 0.9375], ["Al", 0.3029, 0.1799, 0.7722], ["Mg", 0.3587, 0.5022, 0.9412], ["O", 0.348, 0.6583, 0.6459], ["Mg", 0.0723, 0.6187, 0.7282], ["Al", 0.3354, 0.0069, 0.6626], ["Mg", 0.1983, 0.7423, 0.8827], ["N", 0.113, 0.6572, 0.8151], ["O", 0.0668, 0.9188, 0.8074], ["O", 0.9101, 0.0541, 0.8076], ["Al", 0.5429, 0.3845, 0.9362], ["Al", 0.3634, 0.6487, 0.719], ["Al", 0.2964, 0.973, 0.9412], ["Mg", 0.6713, 0.9934, 0.673], ["N", 0.9851, 0.2347, 0.7512], ["Al", 0.0764, 0.081, 0.8205], ["O", 0.5223, 0.7998, 0.6988], ["Al", 0.1772, 0.5421, 0.8332], ["Al", 0.6299, 0.7212, 0.8892], ["N", 0.5322, 0.5108, 0.9624], ["Mg", 0.9965, 0.3251, 0.9418], ["O", 0.5647, 0.4212, 0.7035], ["O", 0.9343, 0.4734, 0.7552], ["N", 0.0239, 0.4969, 0.6512]]}, "structure_after_r2scan": {"lattice_angstrom": [[9.228, 5.328, 0.0], [-9.228, 5.328, 0.0], [0.0, 0.0, 44.849]], "sites_fractional": [["Si", 0.0044, 0.4979, 0.6131], ["Si", 0.1696, 0.8354, 0.6103], ["Si", 0.9935, 0.9976, 0.6113], ["Si", 0.1663, 0.3357, 0.6094], ["Si", 0.3354, 0.6685, 0.6089], ["Si", 0.3319, 0.1705, 0.612], ["Si", 0.5055, 0.5053, 0.6104], ["Si", 0.6659, 0.8329, 0.6102], ["Si", 0.5011, 0.0033, 0.6113], ["Si", 0.6691, 0.3399, 0.6126], ["Si", 0.8377, 0.6678, 0.6116], ["Si", 0.8303, 0.1668, 0.6126], ["C", 0.1678, 0.6674, 0.5971], ["C", 0.3352, 0.0039, 0.5973], ["C", 0.1647, 0.1673, 0.5972], ["C", 0.336, 0.5012, 0.5965], ["C", 0.5009, 0.8365, 0.5969], ["C", 0.5012, 0.3362, 0.5981], ["C", 0.6702, 0.6693, 0.5965], ["C", 0.8295, 0.0007, 0.597], ["C", 0.6663, 0.1708, 0.5981], ["C", 0.8369, 0.5006, 0.5978], ["C", 0.0022, 0.8347, 0.5971], ["C", 0.9983, 0.3313, 0.5971], ["Si", 0.1661, 0.6663, 0.555], ["Si", 0.3338, 0.0009, 0.5551], ["Si", 0.1659, 0.1663, 0.555], ["Si", 0.334, 0.4998, 0.5545], ["Si", 0.5003, 0.8343, 0.5547], ["Si", 0.5004, 0.3337, 0.5554], ["Si", 0.6676, 0.6672, 0.5547], ["Si", 0.8325, 0.0003, 0.5551], ["Si", 0.6667, 0.1678, 0.5555], ["Si", 0.8342, 0.4998, 0.5556], ["Si", 0.0001, 0.8332, 0.5551], ["Si", 0.9988, 0.3324, 0.5551], ["C", 0.1667, 0.5, 0.541], ["C", 0.3333, 0.8333, 0.541], ["C", 0.1667, 1.0, 0.541], ["C", 0.3333, 0.3333, 0.541], ["C", 0.5, 0.6667, 0.541], ["C", 0.5, 0.1667, 0.541], ["C", 0.6667, 0.5, 0.541], ["C", 0.8333, 0.8333, 0.541], ["C", 0.6667, 1.0, 0.541], ["C", 0.8333, 0.3333, 0.541], ["C", 0.0, 0.6667, 0.541], ["C", 0.0, 0.1667, 0.541], ["Si", 0.1667, 0.5, 0.4987], ["Si", 0.3333, 0.8333, 0.4987], ["Si", 0.1667, 1.0, 0.4987], ["Si", 0.3333, 0.3333, 0.4987], ["Si", 0.5, 0.6667, 0.4987], ["Si", 0.5, 0.1667, 0.4987], ["Si", 0.6667, 0.5, 0.4987], ["Si", 0.8333, 0.8333, 0.4987], ["Si", 0.6667, 1.0, 0.4987], ["Si", 0.8333, 0.3333, 0.4987], ["Si", 0.0, 0.6667, 0.4987], ["Si", 0.0, 0.1667, 0.4987], ["C", 0.1667, 0.6667, 0.4847], ["C", 0.3333, 0.0, 0.4847], ["C", 0.1667, 0.1667, 0.4847], ["C", 0.3333, 0.5, 0.4847], ["C", 0.5, 0.8333, 0.4847], ["C", 0.5, 0.3333, 0.4847], ["C", 0.6667, 0.6667, 0.4847], ["C", 0.8333, 0.0, 0.4847], ["C", 0.6667, 0.1667, 0.4847], ["C", 0.8333, 0.5, 0.4847], ["C", 0.0, 0.8333, 0.4847], ["C", 0.0, 0.3333, 0.4847], ["Si", 0.1667, 0.6667, 0.4426], ["Si", 0.3333, 0.0, 0.4426], ["Si", 0.1667, 0.1667, 0.4426], ["Si", 0.3333, 0.5, 0.4426], ["Si", 0.5, 0.8333, 0.4426], ["Si", 0.5, 0.3333, 0.4426], ["Si", 0.6667, 0.6667, 0.4426], ["Si", 0.8333, 0.0, 0.4426], ["Si", 0.6667, 0.1667, 0.4426], ["Si", 0.8333, 0.5, 0.4426], ["Si", 0.0, 0.8333, 0.4426], ["Si", 0.0, 0.3333, 0.4426], ["C", 1.0, 0.5, 0.4287], ["C", 0.1667, 0.8333, 0.4287], ["C", 0.0, 0.0, 0.4287], ["C", 0.1667, 0.3333, 0.4287], ["C", 0.3333, 0.6667, 0.4287], ["C", 0.3333, 0.1667, 0.4287], ["C", 0.5, 0.5, 0.4287], ["C", 0.6667, 0.8333, 0.4287], ["C", 0.5, 1.0, 0.4287], ["C", 0.6667, 0.3333, 0.4287], ["C", 0.8333, 0.6667, 0.4287], ["C", 0.8333, 0.1667, 0.4287], ["Si", 1.0, 0.5, 0.3865], ["Si", 0.1667, 0.8333, 0.3865], ["Si", 0.0, 0.0, 0.3865], ["Si", 0.1667, 0.3333, 0.3865], ["Si", 0.3333, 0.6667, 0.3865], ["Si", 0.3333, 0.1667, 0.3865], ["Si", 0.5, 0.5, 0.3865], ["Si", 0.6667, 0.8333, 0.3865], ["Si", 0.5, 1.0, 0.3865], ["Si", 0.6667, 0.3333, 0.3865], ["Si", 0.8333, 0.6667, 0.3865], ["Si", 0.8333, 0.1667, 0.3865], ["C", 0.1667, 0.6667, 0.3724], ["C", 0.3333, 0.0, 0.3724], ["C", 0.1667, 0.1667, 0.3724], ["C", 0.3333, 0.5, 0.3724], ["C", 0.5, 0.8333, 0.3724], ["C", 0.5, 0.3333, 0.3724], ["C", 0.6667, 0.6667, 0.3724], ["C", 0.8333, 0.0, 0.3724], ["C", 0.6667, 0.1667, 0.3724], ["C", 0.8333, 0.5, 0.3724], ["C", 0.0, 0.8333, 0.3724], ["C", 0.0, 0.3333, 0.3724], ["H", 0.1667, 0.6667, 0.3485], ["H", 0.3333, 0.0, 0.3485], ["H", 0.1667, 0.1667, 0.3485], ["H", 0.3333, 0.5, 0.3485], ["H", 0.5, 0.8333, 0.3485], ["H", 0.5, 0.3333, 0.3485], ["H", 0.6667, 0.6667, 0.3485], ["H", 0.8333, 0.0, 0.3485], ["H", 0.6667, 0.1667, 0.3485], ["H", 0.8333, 0.5, 0.3485], ["H", 0.0, 0.8333, 0.3485], ["H", 0.0, 0.3333, 0.3485], ["Si", 0.0009, 0.4959, 0.9997], ["Si", 0.1626, 0.8303, 0.0019], ["Si", 1.0, 0.0022, 0.9996], ["Si", 0.1699, 0.3311, 0.9999], ["Si", 0.3323, 0.6633, 0.9996], ["Si", 0.3297, 0.1611, 0.0007], ["Si", 0.5082, 0.5005, 0.9998], ["Si", 0.6658, 0.8354, 0.9997], ["Si", 0.4929, 0.9969, 0.9999], ["Si", 0.6607, 0.3269, 0.9985], ["Si", 0.8328, 0.6698, 0.9987], ["Si", 0.8305, 0.1625, 0.0016], ["C", 0.1652, 0.6638, 0.0142], ["C", 0.3299, 0.9969, 0.0149], ["C", 0.1669, 0.1657, 0.0143], ["C", 0.3359, 0.4985, 0.0132], ["C", 0.4965, 0.8324, 0.0136], ["C", 0.4982, 0.3287, 0.0136], ["C", 0.6684, 0.6683, 0.0146], ["C", 0.8337, 0.9998, 0.0146], ["C", 0.6633, 0.1638, 0.0134], ["C", 0.8308, 0.4974, 0.0113], ["C", 0.9982, 0.8337, 0.0138], ["C", 0.0003, 0.3297, 0.0138], ["Si", 0.1666, 0.6661, 0.0562], ["Si", 0.3328, 0.9993, 0.0566], ["Si", 0.1666, 0.1665, 0.0562], ["Si", 0.3341, 0.4999, 0.0557], ["Si", 0.4991, 0.833, 0.0558], ["Si", 0.4998, 0.3325, 0.0559], ["Si", 0.6672, 0.6672, 0.056], ["Si", 0.8336, 0.9997, 0.0563], ["Si", 0.6656, 0.166, 0.056], ["Si", 0.8323, 0.4994, 0.0551], ["Si", 0.999, 0.8335, 0.056], ["Si", 0.0005, 0.3325, 0.0561], ["C", 0.1667, 0.5, 0.0701], ["C", 0.3333, 0.8333, 0.0701], ["C", 0.1667, 1.0, 0.0701], ["C", 0.3333, 0.3333, 0.0701], ["C", 0.5, 0.6667, 0.0701], ["C", 0.5, 0.1667, 0.0701], ["C", 0.6667, 0.5, 0.0701], ["C", 0.8333, 0.8333, 0.0701], ["C", 0.6667, 1.0, 0.0701], ["C", 0.8333, 0.3333, 0.0701], ["C", 0.0, 0.6667, 0.0701], ["C", 0.0, 0.1667, 0.0701], ["Si", 0.1667, 0.5, 0.1123], ["Si", 0.3333, 0.8333, 0.1123], ["Si", 0.1667, 1.0, 0.1123], ["Si", 0.3333, 0.3333, 0.1123], ["Si", 0.5, 0.6667, 0.1123], ["Si", 0.5, 0.1667, 0.1123], ["Si", 0.6667, 0.5, 0.1123], ["Si", 0.8333, 0.8333, 0.1123], ["Si", 0.6667, 1.0, 0.1123], ["Si", 0.8333, 0.3333, 0.1123], ["Si", 0.0, 0.6667, 0.1123], ["Si", 0.0, 0.1667, 0.1123], ["C", 0.1667, 0.6667, 0.1263], ["C", 0.3333, 0.0, 0.1263], ["C", 0.1667, 0.1667, 0.1263], ["C", 0.3333, 0.5, 0.1263], ["C", 0.5, 0.8333, 0.1263], ["C", 0.5, 0.3333, 0.1263], ["C", 0.6667, 0.6667, 0.1263], ["C", 0.8333, 0.0, 0.1263], ["C", 0.6667, 0.1667, 0.1263], ["C", 0.8333, 0.5, 0.1263], ["C", 0.0, 0.8333, 0.1263], ["C", 0.0, 0.3333, 0.1263], ["Si", 0.1667, 0.6667, 0.1684], ["Si", 0.3333, 0.0, 0.1684], ["Si", 0.1667, 0.1667, 0.1684], ["Si", 0.3333, 0.5, 0.1684], ["Si", 0.5, 0.8333, 0.1684], ["Si", 0.5, 0.3333, 0.1684], ["Si", 0.6667, 0.6667, 0.1684], ["Si", 0.8333, 0.0, 0.1684], ["Si", 0.6667, 0.1667, 0.1684], ["Si", 0.8333, 0.5, 0.1684], ["Si", 0.0, 0.8333, 0.1684], ["Si", 0.0, 0.3333, 0.1684], ["C", 1.0, 0.5, 0.1823], ["C", 0.1667, 0.8333, 0.1823], ["C", 0.0, 0.0, 0.1823], ["C", 0.1667, 0.3333, 0.1823], ["C", 0.3333, 0.6667, 0.1823], ["C", 0.3333, 0.1667, 0.1823], ["C", 0.5, 0.5, 0.1823], ["C", 0.6667, 0.8333, 0.1823], ["C", 0.5, 1.0, 0.1823], ["C", 0.6667, 0.3333, 0.1823], ["C", 0.8333, 0.6667, 0.1823], ["C", 0.8333, 0.1667, 0.1823], ["Si", 1.0, 0.5, 0.2246], ["Si", 0.1667, 0.8333, 0.2246], ["Si", 0.0, 0.0, 0.2246], ["Si", 0.1667, 0.3333, 0.2246], ["Si", 0.3333, 0.6667, 0.2246], ["Si", 0.3333, 0.1667, 0.2246], ["Si", 0.5, 0.5, 0.2246], ["Si", 0.6667, 0.8333, 0.2246], ["Si", 0.5, 1.0, 0.2246], ["Si", 0.6667, 0.3333, 0.2246], ["Si", 0.8333, 0.6667, 0.2246], ["Si", 0.8333, 0.1667, 0.2246], ["C", 0.1667, 0.6667, 0.2386], ["C", 0.3333, 0.0, 0.2386], ["C", 0.1667, 0.1667, 0.2386], ["C", 0.3333, 0.5, 0.2386], ["C", 0.5, 0.8333, 0.2386], ["C", 0.5, 0.3333, 0.2386], ["C", 0.6667, 0.6667, 0.2386], ["C", 0.8333, 0.0, 0.2386], ["C", 0.6667, 0.1667, 0.2386], ["C", 0.8333, 0.5, 0.2386], ["C", 0.0, 0.8333, 0.2386], ["C", 0.0, 0.3333, 0.2386], ["H", 0.1667, 0.6667, 0.2625], ["H", 0.3333, 0.0, 0.2625], ["H", 0.1667, 0.1667, 0.2625], ["H", 0.3333, 0.5, 0.2625], ["H", 0.5, 0.8333, 0.2625], ["H", 0.5, 0.3333, 0.2625], ["H", 0.6667, 0.6667, 0.2625], ["H", 0.8333, 0.0, 0.2625], ["H", 0.6667, 0.1667, 0.2625], ["H", 0.8333, 0.5, 0.2625], ["H", 0.0, 0.8333, 0.2625], ["H", 0.0, 0.3333, 0.2625], ["O", 0.4207, 0.3553, 0.7624], ["O", 0.4472, 0.8518, 0.7852], ["O", 0.2406, 0.2111, 0.8059], ["Mg", 0.2375, 0.7643, 0.7801], ["O", 0.5458, 0.5717, 0.8613], ["Al", 0.8395, 0.4615, 0.9011], ["O", 0.5399, 0.3576, 0.8297], ["Mg", 0.635, 0.0326, 0.874], ["Mg", 0.9167, 0.5042, 0.7992], ["Mg", 0.7092, 0.5053, 0.8516], ["Al", 0.1765, 0.9392, 0.7208], ["O", 0.6154, 0.8383, 0.8635], ["N", 0.5398, 0.6578, 0.7464], ["O", 0.1174, 0.8398, 0.8625], ["O", 0.7891, 0.7907, 0.9113], ["O", 0.0089, 0.6269, 0.9095], ["O", 0.0251, 0.1763, 0.9161], ["Mg", 0.4552, 0.3489, 0.8794], ["N", 0.1186, 0.7942, 0.7495], ["Al", 0.8029, 0.1475, 0.735], ["Mg", 0.8736, 0.7049, 0.7255], ["Mg", 0.4088, 0.4028, 0.8068], ["Al", 0.0187, 0.195, 0.8778], ["Al", 0.9009, 0.1819, 0.7884], ["O", 0.0908, 0.377, 0.8632], ["O", 0.1713, 0.3385, 0.6468], ["N", 0.6542, 0.4404, 0.902], ["Mg", 0.8333, 0.9969, 0.938], ["Al", 0.4523, 0.6876, 0.7796], ["Al", 0.5477, 0.4888, 0.738], ["O", 0.8099, 0.1646, 0.6491], ["Mg", 0.8321, 0.3382, 0.6709], ["O", 0.7501, 0.2572, 0.7152], ["O", 0.1608, 0.1967, 0.6985], ["N", 0.8098, 0.0047, 0.7137], ["Mg", 0.4933, 0.8368, 0.9378], ["O", 0.0089, 0.0224, 0.963], ["O", 0.177, 0.326, 0.9622], ["O", 0.3564, 0.5178, 0.6909], ["O", 0.4769, 0.0024, 0.9627], ["O", 0.0226, 0.848, 0.6968], ["Al", 0.6749, 0.5184, 0.6692], ["O", 0.6022, 0.7374, 0.8087], ["O", 0.8433, 0.4276, 0.8607], ["O", 0.3145, 0.8325, 0.9183], ["N", 0.6672, 0.8429, 0.9626], ["O", 0.842, 0.1357, 0.8613], ["Al", 0.4962, 0.6653, 0.6669], ["Al", 0.5446, 0.0358, 0.7924], ["O", 0.6497, 0.822, 0.6474], ["O", 0.1606, 0.828, 0.965], ["N", 0.1714, 0.0003, 0.9173], ["O", 0.317, 0.1417, 0.9638], ["O", 0.5283, 0.5277, 0.6479], ["Al", 0.4663, 0.1693, 0.8304], ["O", 0.1868, 0.841, 0.6474], ["O", 0.4214, 0.1082, 0.7908], ["O", 0.3379, 0.0356, 0.701], ["Al", 0.1955, 0.5111, 0.6674], ["O", 0.7167, 0.5176, 0.7532], ["Mg", 0.7333, 0.6756, 0.7865], ["Mg", 0.156, 0.6645, 0.9432], ["Al", 0.6939, 0.1789, 0.94], ["O", 0.861, 0.8174, 0.7589], ["Al", 0.6699, 0.6896, 0.9459], ["N", 0.3146, 0.1608, 0.6503], ["O", 0.8862, 0.5461, 0.7038], ["O", 0.3546, 0.3177, 0.9189], ["Mg", 0.9785, 0.7975, 0.9281], ["Al", 0.9097, 0.3179, 0.8477], ["O", 0.845, 0.6385, 0.8195], ["N", 0.974, 0.3496, 0.8097], ["Mg", 0.7432, 0.9275, 0.8299], ["Al", 0.0328, 0.1192, 0.7277], ["Mg", 0.0244, 0.6707, 0.6693], ["Al", 0.1896, 0.0144, 0.8779], ["Al", 0.6746, 0.8128, 0.7212], ["O", 0.8381, 0.3132, 0.9178], ["N", 0.841, 0.668, 0.6497], ["O", 0.7312, 0.716, 0.6965], ["O", 0.2718, 0.6118, 0.7558], ["O", 0.5747, 0.0812, 0.8319], ["N", 0.9824, 0.0013, 0.6488], ["Mg", 0.375, 0.2501, 0.6928], ["Al", 0.7914, 0.422, 0.7329], ["O", 0.341, 0.5452, 0.8108], ["O", 0.637, 0.2979, 0.9603], ["O", 0.0844, 0.0893, 0.8601], ["O", 0.7142, 0.1108, 0.7738], ["O", 0.0186, 0.4899, 0.9639], ["Mg", 0.0975, 0.4275, 0.7691], ["Al", 0.4742, 0.6734, 0.8422], ["O", 0.5082, 0.6642, 0.9182], ["O", 0.3635, 0.1344, 0.8629], ["O", 0.8332, 0.6889, 0.962], ["O", 0.6429, 0.0276, 0.9165], ["Al", 0.0413, 0.8909, 0.769], ["N", 0.1525, 0.0611, 0.7485], ["Al", 0.0387, 0.7546, 0.829], ["O", 0.6759, 0.3626, 0.65], ["Al", 0.8864, 0.8362, 0.6704], ["O", 0.493, 0.0025, 0.6487], ["O", 0.3258, 0.6545, 0.9626], ["O", 0.2015, 0.6244, 0.6989], ["Al", 0.1411, 0.1638, 0.6605], ["O", 0.8234, 0.1628, 0.9642], ["O", 0.3146, 0.6593, 0.8585], ["Al", 0.1774, 0.158, 0.938], ["Al", 0.3067, 0.1728, 0.7722], ["Mg", 0.36, 0.4964, 0.9415], ["O", 0.3448, 0.6549, 0.6456], ["Mg", 0.0776, 0.6134, 0.7295], ["Al", 0.3352, 0.004, 0.6623], ["Mg", 0.202, 0.7336, 0.8825], ["N", 0.119, 0.6508, 0.8156], ["O", 0.0744, 0.913, 0.8079], ["O", 0.9141, 0.0454, 0.8079], ["Al", 0.5433, 0.3779, 0.9365], ["Al", 0.3627, 0.6402, 0.7187], ["Al", 0.2976, 0.9684, 0.9413], ["Mg", 0.6721, 0.9905, 0.6725], ["N", 0.9881, 0.2286, 0.7518], ["Al", 0.0816, 0.0743, 0.8207], ["O", 0.5191, 0.7939, 0.6985], ["Al", 0.178, 0.5303, 0.8331], ["Al", 0.6286, 0.7133, 0.8892], ["N", 0.5346, 0.5064, 0.9623], ["Mg", 0.9962, 0.3189, 0.9423], ["O", 0.5644, 0.4193, 0.7026], ["O", 0.9396, 0.4694, 0.757], ["N", 0.0237, 0.4943, 0.6509]]}, "definitions": "The barrier for holes is the channel's valence edge less the insulator's, and that for electrons is the insulator's conduction edge less the channel's. By our own rule, the glass's valence edge passes over one filled level for every 20 anions, which in oxides usually puts it 0.2 to 0.7 eV under the highest, and with nitrogen can put it further. Its conduction edge passes over up to as many empty levels that are spread over fewer than ten atoms.", "run_times": ["r²SCAN and HSE06 on the channel's crystal (8 atoms): 8 s on 16 vCPUs (Intel Xeon).", "melt, quench and vibrations of the glass with PET-MAD, 6 runs (131 atoms): 2,327 to 3,266 s each on 4 vCPUs (AMD EPYC).", "r²SCAN relaxation of the glass in the DFT code, 6 runs (131 atoms): 96 to 586 s each on 16 vCPUs (AMD EPYC, Intel Xeon).", "levels of the glass in the DFT code, once with HSE06 and twice with dielectric-dependent PBE0, 6 runs (131 atoms): 287 to 531 s each on 16 vCPUs (AMD EPYC, Intel Xeon).", "melt and quench of the insulator on the channel with PET-MAD, 10 runs (299 atoms): 925 to 2,479 s each on 16 vCPUs (AMD EPYC, Intel Xeon).", "r²SCAN relaxation of the stack in the DFT code, 10 runs (395 atoms): 155 to 489 s each on 16 vCPUs (AMD EPYC, Intel Xeon)."]}